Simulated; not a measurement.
{"formula": "Sc2Ti2O5S2", "space_group": "I4/mmm", "property": "band gap under pressure", "method": {"name": "r²SCAN, from cells of slightly less and more volume with the shape and atoms relaxed, at 0 K", "program": "dft", "known_error": "In our tests of r²SCAN on nine mostly stiff crystals without moments, the gap's dE/d ln V was on average 1.0 eV from the measured one and its dE/dP 7 meV per GPa, though a soft crystal's error per GPa can be many times that."}, "caution": "Some of these results are doubtful; see the notes after them.", "structure": {"cell": {"a": 3.661, "c": 22.464}, "sites": [["Sc", "4e", 0, 0, 0.3312], ["Ti", "4e", 0, 0, 0.0803], ["O", "2a", 0, 0, 0], ["O", "8g", 0, 0.5, 0.1046], ["S", "4e", 0, 0, 0.2088]], "relaxed_in": "r²SCAN", "starting_structure": "a calculated one from the Alexandria database"}, "values": {"gap_slope_with_pressure_meV_per_GPa": -6.0, "gap_slope_with_log_volume_eV": 0.93, "least_direct_gap_slope_with_log_volume_eV": 0.93, "hydrostatic_bulk_modulus_GPa": 156}, "ground_state": {"method": "r²SCAN", "program": "dft", "energy_above_hull_meV_per_atom": 64, "band_gap_eV": 0.85, "magnetic_order": "none"}, "notes_on_the_results": {"notes": ["With 2% less and more volume (steps of 0.02 in ln V), and the shape and atoms relaxed, the pressure changes by +3.28 and −2.97 GPa, which is a bulk modulus of 156 GPa. Each 1% of volume changes a by 0.31% and c by 0.37%.", "The r²SCAN gap changes by −18 meV when squeezed and by +19 meV when stretched, so dE/d ln V is 0.93 eV and dE/dP is −6.0 meV per GPa.", "The gap stays direct, so the least direct gap has nearly the same slope.", "A slope of under 1 eV in the volume is within the method's error, so even its sign is unsure.", "The remaining notes are on the crystal's structure and ground state.", "At its size, the gap in r²SCAN is typically 20 to 40% too narrow, by our tests, and can be under half the real one."]}, "run_times": {"this_property": ["r²SCAN relaxation in a fixed cell, 5 runs (11 atoms, 256 k-points): from 6 s (1 step) to 12 s (5 steps) on 16 vCPUs (AMD EPYC), summing to 43 s.", "r²SCAN single point with band energies, 3 runs (11 atoms, 144 k-points, bands at 29 k-points): 11 to 12 s each on 4 vCPUs (AMD EPYC), summing to 34 s.", "Together these used 14 vCPU-minutes."]}}